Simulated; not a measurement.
{"formula": "Ba3In2", "space_group": "I4/mmm", "property": "Bader charges", "method": {"name": "r²SCAN, with Bader's analysis of the density", "program": "our DFT code", "known_error": "In our tests on over 100 crystals, our DFT code's and VASP's mean charges of an element differed by 0.01 e in the median, and by about 0.3 e at most, in perchlorates, where our DFT code's match a calculation with all the electrons."}, "notes": ["Sites are numbered by element in the order of the structure's list, and are given only where an element's atoms differ by 0.05 e or more.", "A Bader charge is not an oxidation state: in a salt it's usually smaller, and in an alloy it also counts how the atoms share the space.", "Our own script averages the atoms' charges, and gives any maximum of the density on a bond between two like atoms of a non-metal or metalloid to those atoms."], "caution": "Some of these results are doubtful; see the notes after them.", "values": {"mean_charges_e": null}, "structure": {"cell": {"a": 4.295, "c": 24.356}, "sites": [["Ba", "2a", 0, 0, 0], ["Ba", "4e", 0, 0, 0.1697], ["In", "4e", 0, 0, 0.4126]], "relaxed_in": "r²SCAN", "starting_structure": "a calculated one from the Alexandria database"}, "ground_state": {"method": "r²SCAN", "program": "our DFT code", "energy_above_hull_meV_per_atom": 36, "magnetic_order": "antiferromagnetic"}, "notes_on_the_results": {"notes": ["A run for this analysis departs from the ground state's: a moment differs by 0.30 μB. So one of the two isn't converged, or they are in different states. For that reason its figures, which follow, don't count as the crystal's values.", "Bader charges, in e, as each element's mean: Ba +0.95 and In −1.42.", "Where an element's atoms differ, their charges by site are: Ba1 +1.12 and Ba2 +0.86.", "The atoms' regions have mean volumes, in Å³, of: Ba 39.6 and In 53.0.", "The remaining notes are on the crystal's structure and ground state.", "Another structure of this formula, one built by analogy with a form of Ba₃Sn₂, in space group P4_32_12, lies 33 meV per atom below the crystal.", "Only some starts reach its moments, and DFT often gives such a metal moments that the real one lacks, so this one's may not be real."]}, "run_times": {"this_property": ["Our DFT code, r²SCAN single point with Bader charges, 2 runs (10 atoms, 256 k-points, spin-polarised): 3.1 to 8.5 min each on 16 vCPUs."]}}